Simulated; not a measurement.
{"formula": "SrAu2Si2", "space_group": "P4/nmm", "property": "optical response and colour of a metal", "method": {"name": "r²SCAN", "program": "dft", "known_error": "In our tests on 21 metals, its reflectance near 633 nm missed the measured one by 4 percentage points in the median, but by 19 to 28 in copper, TiN and AuAl₂, and in an earlier test by 38 in VN."}, "notes": ["The spectrum is that of independent particles, without local fields or spin–orbit coupling. The free electrons' damping isn't calculated, but taken as 0.1 eV. The transitions between bands are smeared by 0.1 eV, and their lifetimes, which would smooth peaks and dips, are left out.", "A reflectance is a flat surface's at normal incidence, and the colour is that of its mirror reflection in daylight. They and ε are means over polarisations. The film is free-standing and has that mean ε, and the sunlight is AM1.5G. The sphere is far smaller than the wavelength, and a value for a range is a mean over photon energy.", "r²SCAN puts the filled d bands of Au too high, so any transitions from them begin too low, in a true metal by some tenths of an eV.", "The lowest plasmon is taken as the first energy at which ε₁ rises through zero with an ε₂ under 2, or under 5 if that zero is sharp. The strongest peak of energy loss can lie far higher. Over 8 eV ε₁ often grazes zero, so the plasmon can be many eV wide, and another zero could have counted. Its energy hasn't been tested against measurement."], "caution": "The crystal's structure or ground state is in some doubt; see the notes after the results.", "structure": {"origin_choice": 2, "cell": {"a": 4.394, "c": 10.329}, "sites": [["Sr", "2c", 0.25, 0.25, 0.2506], ["Au", "2a", 0.75, 0.25, 0], ["Au", "2c", 0.25, 0.25, 0.6254], ["Si", "2b", 0.75, 0.25, 0.5], ["Si", "2c", 0.25, 0.25, 0.8684]], "relaxed_in": "r²SCAN", "starting_structure": "a calculated one from the Alexandria database"}, "values": {"unscreened_plasma_energy_of_free_electrons_eV": 5.35, "least_unscreened_plasma_energy_over_polarisations_eV": 4.37, "polarisation_of_plasmon_and_onset": "across c", "lowest_plasmon_eV": 13.29, "interband_onset_eV": null, "reflectance_percent": {"450 nm": 48, "550 nm": 50, "633 nm": 55, "650 nm": 57}, "permittivity_at_633_nm": {"ε1": -4.5, "ε2": 13}, "interband_ε2": {"0.5 eV": 55, "0.75 eV": 29, "1 eV": 19, "1.25 eV": 19, "1.5 eV": 15, "2 eV": 12, "3 eV": 8.9, "5 eV": 6.3}, "plasmonic_quality_−ε1/ε2_at_633_nm": 0.36, "colour_CIELAB": {"L*": 76, "a*": 4, "b*": 3, "C*": 5}, "sunlight_absorbed_by_an_opaque_piece_percent": 38, "daylight_through_a_10_nm_film_percent": 35, "width_of_hyperbolic_range_eV": 0.0, "absorption_of_a_small_sphere_in_water_um2_per_um3": {"400 to 700 nm": 22, "700 to 1350 nm": 6.7}, "mean_interband_ε2_from_800_to_2500_nm": 25}, "ground_state": {"method": "r²SCAN", "program": "dft", "energy_above_hull_meV_per_atom": 36, "magnetic_order": "none"}, "notes_on_the_results": {"notes": ["The free electrons' plasma energy is 5.35 eV (5.8 across c and 4.4 along c). The plasmon is given for light polarised across c, where the crystal conducts best. That polarisation's ε₁ first rises through zero at 4.71 eV, but with an ε₂ of 5.5 that is too damped to count as a plasmon. The lowest zero that is sharp, or has little loss, is the plasmon at 13.29 eV.", "For light polarised across c, the ε₂ of the transitions between bands is already over 1 at 0.3 eV, the lowest energy that is looked at, so no onset is given. A clear window, in which it stays under 1 just above the plasmon, is looked for only where the plasmon lies under 5 eV.", "The absorption of a small sphere of it in water has no strong, clear peak between 0.5 and 5 eV, but rises to 60 μm² per μm³ by 5 eV. The sphere's plasmon needs ε₁ near −3.5 and a small ε₂.", "From 2.50 eV to 4.27 eV, ε₁ is negative for one polarisation and positive for another, and that is the widest of several such stretches. But to count as hyperbolic it has to be larger in size than ε₂ in both, and no such range is 0.05 eV wide. Within that stretch it comes nearest at 2.92 eV, where ε is −5.5 + 10i across c and 4.1 + 7.2i along c.", "The remaining notes are on the crystal's structure and ground state.", "Another structure of this formula, a measured one (COD 7209413) in space group I4/mmm, lies 29 meV per atom below the crystal."]}, "run_times": {"this_property": ["r²SCAN single point with independent-particle optics (10 atoms, 294 k-points, 147-point k-mesh for the optics, 126 bands, k·p interpolation between the k-points): 80 s on 4 vCPUs (Intel Xeon)."]}}